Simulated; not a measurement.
{"formula": "Na3Sb", "space_group": "P6_3/mmc", "property": "infrared spectrum", "method": {"name": "r²SCAN+rVV10, from the harmonic vibrations at Γ and the Born charges, with the response to a field in r²SCAN", "program": "dft", "known_error": "In our tests of r²SCAN on 200 measured infrared and Raman lines of 41 crystals, half of the frequencies were within 1.6% and nine in ten within 7%, soft ones worst, but no intensity was compared with a measurement."}, "notes": ["Only a few kinds of bond are examined in naming a mode's motion, so it may also stretch others.", "The lines are at their harmonic, transverse frequencies. Stability away from Γ wasn't calculated. Intensities are areas, averaged over directions and for a mole of the formula as it's written. A relative one has the largest as 100, and is null where symmetry forbids the line. Brackets give the direction of the field that is absorbed. Only the main shares of the kinetic energy are given.", "The values leave out spin–orbit coupling.", "The remaining notes are on the crystal's structure and ground state.", "Without spin–orbit coupling, a narrow gap in r²SCAN+rVV10 of a compound of Sb, Te, Hg or Tl can be too wide as well as too narrow.", "With spin–orbit coupling a gap in r²SCAN+rVV10 is usually too narrow, so it needn't be nearer the real one than the gap without."], "structure": {"cell": {"a": 5.305, "c": 9.436}, "sites": [["Na", "2b", 0, 0, 0.25], ["Na", "4f", "1/3", "2/3", 0.5832], ["Sb", "2c", "1/3", "2/3", 0.25]], "relaxed_in": "r²SCAN+rVV10", "starting_structure": "a measured one from the Crystallography Open Database"}, "values": {"infrared_active_lines": 4, "strongest_line_cm-1": 109, "its_intensity_km_per_mol": 266, "total_intensity_km_per_mol": 542, "highest_polar_longitudinal_frequency_cm-1": 209, "lines": [{"frequency_cm-1": 47, "symmetry": "E2g", "relative_intensity": null, "raman_active": true, "kinetic_energy": "Sb 83%, Na 17%"}, {"frequency_cm-1": 79, "symmetry": "A2u (∥ c)", "relative_intensity": 9, "raman_active": false, "kinetic_energy": "Na 86%"}, {"frequency_cm-1": 80, "symmetry": "B1g", "relative_intensity": null, "raman_active": false, "kinetic_energy": "Na 57%, Sb 43%"}, {"frequency_cm-1": 88, "symmetry": "E2u", "relative_intensity": null, "raman_active": false, "kinetic_energy": "Na 100%"}, {"frequency_cm-1": 97, "symmetry": "B1g", "relative_intensity": null, "raman_active": false, "kinetic_energy": "Na 54%, Sb 46%"}, {"frequency_cm-1": 109, "symmetry": "E1u (⊥ c)", "relative_intensity": 100, "raman_active": false, "kinetic_energy": "Na 71%, Sb 29%", "motion": "stretches Na–Sb"}, {"frequency_cm-1": 131, "symmetry": "E1g", "relative_intensity": null, "raman_active": true, "kinetic_energy": "Na 100%"}, {"frequency_cm-1": 135, "symmetry": "E2g", "relative_intensity": null, "raman_active": true, "kinetic_energy": "Na 92%", "motion": "stretches Na–Sb"}, {"frequency_cm-1": 149, "symmetry": "A2u (∥ c)", "relative_intensity": 56, "raman_active": false, "kinetic_energy": "Na 78%, Sb 22%", "motion": "stretches Na–Sb"}, {"frequency_cm-1": 150, "symmetry": "B1g", "relative_intensity": null, "raman_active": false, "kinetic_energy": "Na 89%", "motion": "stretches Na–Sb"}, {"frequency_cm-1": 193, "symmetry": "A1g", "relative_intensity": null, "raman_active": true, "kinetic_energy": "Na 100%", "motion": "stretches Na–Sb"}, {"frequency_cm-1": 198, "symmetry": "E1u (⊥ c)", "relative_intensity": 38, "raman_active": false, "kinetic_energy": "Na 92%", "motion": "stretches Na–Sb"}, {"frequency_cm-1": 200, "symmetry": "E2g", "relative_intensity": null, "raman_active": true, "kinetic_energy": "Na 92%", "motion": "stretches Na–Sb"}, {"frequency_cm-1": 206, "symmetry": "B2u", "relative_intensity": null, "raman_active": false, "kinetic_energy": "Na 100%", "motion": "stretches Na–Sb"}]}, "ground_state": {"method": "r²SCAN+rVV10", "program": "dft", "energy_above_hull_meV_per_atom": 0, "magnetic_order": "none"}, "notes_on_the_results": {"notes": ["By symmetry, the optical modes are A1g + E1g + 3E2g, seen in Raman spectra alone; 2A2u + 2E1u, seen in infrared spectra alone; and 3B1g + B2u + E2u, seen in neither.", "The Born charges, as means over directions and each element's atoms, are 0.94 for Na and −2.81 for Sb. A line's dipole needn't follow from the mean Born charges, since their principal values run from 0.45 to 1.13 for Na."]}, "run_times": {"this_property": ["r²SCAN+rVV10 finite-difference Γ-point phonons with their ground state (8 atoms, 144 k-points): 21 s on 16 vCPUs (AMD EPYC).", "r²SCAN DFPT permittivity and Born charges with their ground state (8 atoms, 144 k-points, 405-point k-mesh for the density and further k-points of its own for the field's response): 28 s on 16 vCPUs (AMD EPYC).", "Together these used 13 vCPU-minutes."]}}